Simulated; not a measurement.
{"formula": "WP4O12", "space_group": "C2/c", "property": "electric field gradients and quadrupole couplings", "method": {"name": "r²SCAN+U (U = 3 eV on W)", "program": "dft", "known_error": "In our tests on 74 crystals, none a known magnet or with a U, 83 quadrupole couplings lay typically 10% from the measured ones, but small ones can be far off, and in four salts with nearly degenerate d orbitals Fe's Mössbauer splittings were mostly 1.6 to 3 times too large."}, "notes": ["The gradients are for atoms at rest. Vzz is the tensor's principal value of largest size. A coupling is the size of eQVzz/h, for the isotope's tabulated quadrupole moment Q (Stone, IAEA, INDC(NDS)-0833, 2021). A site's number counts its element's sites in the structure's order.", "Spin–orbit coupling is left out, which can move the gradients at and beside W. In our tests it moved some heavy elements' by next to nothing, and Bi's in Bi₂Se₃ by over half.", "We haven't compared a gradient at W with measurement, so the known error doesn't cover it.", "The gradients are those of the magnetic state, whose order, uneven filling of the orbitals or slight distortion can give a site a gradient or an asymmetry that the structure's symmetry forbids. Where it makes a site's atoms differ, the largest is given. An NQR line leaves out the hyperfine field of that order, which would split it.", "The remaining notes are on the crystal's structure and ground state.", "The gap in r²SCAN+U may be too narrow, but a U on Mo or W can also open a gap in a crystal that is really a metal.", "The magnetic orders were compared without spin–orbit coupling, which is strong on W, and can change which is lowest.", "r²SCAN+U can choose the wrong magnetic order, or give one to a crystal that really has none."], "caution": "Some of these results are doubtful; see the notes after them.", "structure": {"cell": {"a": 11.96, "b": 8.332, "c": 9.968, "beta": 118.09}, "sites": [["W", "4c", 0.25, 0.25, 0], ["P", "8f", -0.0128, 0.2385, 0.0251], ["P", "8f", 0.1798, 0.002, 0.6995], ["O", "8f", 0.0379, 0.3806, 0.4108], ["O", "8f", 0.0536, 0.0956, 0.1508], ["O", "8f", 0.0654, 0.245, 0.9394], ["O", "8f", 0.1428, 0.1495, 0.5875], ["O", "8f", 0.2224, 0.0611, 0.8586], ["O", "8f", 0.2255, 0.4023, 0.8216]], "relaxed_in": "r²SCAN+U (U = 3 eV on W)", "starting_structure": "a calculated one from the Materials Project"}, "values": {"sites": {"W": {"Vzz_1e21_V_per_m2": -26.0, "asymmetry": 0.92}, "P1": {"Vzz_1e21_V_per_m2": -9.21, "asymmetry": 0.37}, "P2": {"Vzz_1e21_V_per_m2": -5.33, "asymmetry": 0.62}, "O1": {"Vzz_1e21_V_per_m2": 6.9, "asymmetry": 0.09, "Vzz_axis": "towards a neighbouring P", "isotope": "17O", "quadrupole_coupling_size_MHz": 4.27, "highest_NQR_line_MHz": 1.28}, "O2": {"Vzz_1e21_V_per_m2": 13.6, "asymmetry": 0.3, "Vzz_axis": "at 24° to its shortest bond (to P)", "isotope": "17O", "quadrupole_coupling_size_MHz": 8.4, "highest_NQR_line_MHz": 2.48}, "O3": {"Vzz_1e21_V_per_m2": 9.91, "asymmetry": 0.23, "Vzz_axis": "at 12° to its shortest bond (to P)", "isotope": "17O", "quadrupole_coupling_size_MHz": 6.13, "highest_NQR_line_MHz": 1.82}, "O4": {"Vzz_1e21_V_per_m2": 13.9, "asymmetry": 0.35, "Vzz_axis": "at 22° to its shortest bond (to P)", "isotope": "17O", "quadrupole_coupling_size_MHz": 8.61, "highest_NQR_line_MHz": 2.53}, "O5": {"Vzz_1e21_V_per_m2": 11.1, "asymmetry": 0.08, "Vzz_axis": "towards a neighbouring P", "isotope": "17O", "quadrupole_coupling_size_MHz": 6.85, "highest_NQR_line_MHz": 2.05}, "O6": {"Vzz_1e21_V_per_m2": 10.2, "asymmetry": 0.34, "Vzz_axis": "at 16° to its shortest bond (to P)", "isotope": "17O", "quadrupole_coupling_size_MHz": 6.33, "highest_NQR_line_MHz": 1.86}}}, "ground_state": {"method": "r²SCAN+U", "program": "dft", "energy_above_hull_meV_per_atom": 34, "magnetic_order": "antiferromagnetic"}, "notes_on_the_results": {"notes": ["By Löwdin's projections, O2's p orbital along the axis of Vzz holds 1.48 electrons, and the two across it 1.80 each on average; O4's p orbital along the axis of Vzz holds 1.47 electrons, and the two across it 1.81 each on average; O5's p orbital along the axis of Vzz holds 1.53 electrons, and the two across it 1.78 each on average. These counts move charge from anions to cations, so they compare only between sites with like neighbours, and to about 0.03 electron. In our tests such counts followed large changes of a gradient, but not always those of about 10%.", "Where the asymmetry is near 1, Vzz's sign and axis say little.", "The remaining notes are on the crystal's structure and ground state.", "Another structure of this formula, one from the Materials Project in space group C2/c too but with its atoms arranged differently, lies 24 meV per atom below the crystal.", "The electrons with a U may settle in several states, and this is the lowest that a search found in this cell."]}, "run_times": {"this_property": ["r²SCAN+U single point with electric field gradients (34 atoms, 100 k-points, spin-polarised): 37 s on 16 vCPUs (AMD EPYC).", "r²SCAN+U single point (34 atoms, 100 k-points, spin-polarised): 94 s on 16 vCPUs (AMD EPYC).", "Together these used 35 vCPU-minutes."]}}